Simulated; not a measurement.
{"formula": "PtB2S4O16", "space_group": "P-1", "property": "surface energy and band edges", "of": {"face": "(1 0 0)", "termination": "O, with SO2 at 1.28 Å beneath it as cut"}, "method": {"name": "r²SCAN+rVV10 on a slab, with HSE06 for the band edges that are marked so", "program": "dft", "known_error": "In our tests on ten faces, ionisation energies were on average 0.4 eV off in HSE06 and 0.8 in r²SCAN, and up to 1.1 and 1.7 too low (MgO), and seven faces' affinities 0.3 and 0.4 eV off on average, and up to 0.9 and 1.2; the surface energy is untested."}, "notes": ["Layers, chains or molecules can stay where the learned potential left them, with forces under the limit, so the outer atoms' moves are unsure.", "The cut isn't flat, but goes round some atoms.", "The cut breaks no bond between nearest neighbours.", "The slab is bare and stoichiometric. A learned potential (PET-OMat) chose its cut and starting positions, from which r²SCAN+rVV10 relaxed it, with its middle held. A reconstruction may have been missed.", "The remaining notes are on the crystal's structure and ground state.", "In our tests on compounds of Rh, Ir, Pd, Pt or Au with oxygen or a halogen, the gap in r²SCAN+rVV10 was typically 30 to 50% narrower than HSE06's, which may itself be too wide.", "With spin–orbit coupling a gap in r²SCAN+rVV10 is usually too narrow, so it needn't be nearer the real one than the gap without."], "caution": "The crystal's structure or ground state is in some doubt; see the notes after the results.", "values": {"surface_energy_J_per_m2": 0.12, "cleavage_energy_meV_per_A2": 14.6, "ionisation_energy_eV": 7.65, "electron_affinity_eV": 4.73, "ionisation_energy_hse06_eV": 8.53, "electron_affinity_hse06_eV": 4.05, "gap_at_face_eV": 2.92, "tensile_surface_stress_averaged_over_directions_N_per_m": 0.1, "outer_atoms_move_out_from_slab_middle_A": {"O": 0.03}}, "structure": {"cell": {"a": 5.354, "b": 7.218, "c": 7.866, "alpha": 73.12, "beta": 82.62, "gamma": 98.62}, "sites": [["Pt", "1a", 0, 0, 0], ["B", "2i", 0.0966, 0.2844, 0.4789], ["S", "2i", 0.0713, 0.4258, 0.7651], ["S", "2i", 0.2674, 1.031, 0.3193], ["O", "2i", 0.064, 0.0878, 0.2146], ["O", "2i", 0.1113, 0.4421, 0.3099], ["O", "2i", 0.1184, 0.749, 0.1127], ["O", "2i", 0.1704, 0.8197, 0.4523], ["O", "2i", 0.2068, 0.3709, 0.6076], ["O", "2i", 0.2757, 0.1589, 0.4433], ["O", "2i", 0.2608, 0.515, 0.8416], ["O", "2i", 0.5144, 1.0416, 0.2263]], "relaxed_in": "r²SCAN+rVV10", "starting_structure": "a guess, made by putting other elements into another crystal's structure, and relaxing or resizing it with learned potentials", "slab": {"atoms": 69, "thickness_A": 15.6, "surface_cell": {"a": 7.22, "b": 7.87, "gamma": 73.1}}}, "ground_state": {"method": "r²SCAN+rVV10", "program": "dft", "energy_above_hull_meV_per_atom": 6, "magnetic_order": "none"}, "notes_on_the_results": {"notes": ["The values leave out spin–orbit coupling, which takes the crystal's gap from 2.92 to 2.71 eV, and can move both band edges.", "The remaining notes are on the crystal's structure and ground state.", "The crystal's relaxation moved far from the starting structure."]}, "run_times": {"this_property": ["The learned potential PET-OMat, first guess at the structure, which DFT may not use (23 atoms): 20 s on 4 vCPUs (AMD EPYC).", "The learned potential PET-OMat, screening and relaxations of candidate slabs, 2 runs (at most 128 atoms): 3.0 min (1 face) and 11 min (14 faces) on 16 vCPUs.", "r²SCAN+rVV10 relaxation in a fixed cell, 6 runs (cell with vacuum): from 29 s (69 atoms, 9 k-points, 5 steps) to 54 s (115 atoms, 4 k-points, 8 steps) on 16 vCPUs (AMD EPYC), summing to 4.2 min.", "r²SCAN+rVV10 single point, 11 runs: from 5 s (23 atoms, 45 k-points) to 50 s (115 atoms, 9 k-points, cell with vacuum) on 16 vCPUs (AMD EPYC), summing to 3.7 min.", "r²SCAN+rVV10 single point with band energies, 5 runs: from 6 s (23 atoms, 45 k-points, bands at 1 k-point) to 85 s (115 atoms, 9 k-points, bands at 17 k-points, cell with vacuum) on 16 vCPUs (AMD EPYC), summing to 3.3 min.", "HSE06 single point with band energies (23 atoms, 45 k-points, bands at 3 k-points): 39 s on 16 vCPUs (AMD EPYC).", "HSE06 single point, 3 runs (4 k-points, cell with vacuum): from 23 s (46 atoms) to 67 s (69 atoms) on 16 vCPUs (AMD EPYC), summing to 2.6 min.", "Together these used 7.7 vCPU-hours.", "These runs were for 3 cuts of its faces together."]}}